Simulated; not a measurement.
{"material": "Fm-3m Pd(111) on P6₃/mmc V₂AlC(0001)", "family": "joints between two conductors", "design": {"substrate": "V2AlC", "film": "Pd", "fit": 1}, "method": "One abrupt interface between two stoichiometric slabs in vacuum, at 0 K, with the film strained to the substrate. Indices are on the axes of each space group's standard setting. Each crystal was relaxed beforehand in r²SCAN+rVV10 in VASP. The learned potential PET-MAD ranked its faces and endings, and with D3 chose the arrangement, and but for magnetic metals and some other magnets set the film's thinning and inner displacements and each slab's far face, which DFT holds as they are. r²SCAN+rVV10 in our DFT code (PAW, 480 eV, dipole correction) relaxed up to 6 Å on each side of the interface, and the same atoms of each slab alone, for up to three pairs of endings. The values are those of the pair with the highest work of separation less the cost of its two cuts, which is the potential's less what the bare slabs gain in DFT.", "check_against_measurements": {"summary": "The works were compared with published values for 30 pairs. The 6 pairs of solid elements, whose values rest on estimated surface energies, were 0.27 J/m² off (root mean square), but the 24 of a metal on a carbide, nitride or boride, mostly measured as liquid drops and then raised by 28% (the median by which the solid metals' calculated surface energies exceed their liquids' measured surface tensions), were 1.3 J/m² too high on average, and their differences hardly beat predicting none (1.15 against 1.26 J/m²). The work functions of 41 faces, nearly all of elements, were 0.31 eV off, and 0.11 eV too low on average. Works between other compounds, and the distance, are unchecked. About a fifth of the library was added after this comparison: most of its magnets, ordered alloys and semimetals, every crystal of over 24 atoms, and those with Pr, Nd or a noble gas.", "properties": {"work of separation": {"bar": "missed, with an error in a change of 1.18 J/m², against a bar of 0.45 and 1.44 for predicting no change", "least_change_taken_as_resolved": "1.45 J/m²"}, "contact potential": {"bar": "missed, with an error in a change of 0.41 eV, against a bar of 0.30 and 0.82 for predicting no change", "least_change_taken_as_resolved": "0.45 eV"}}}, "warnings": ["Nothing tests how far the two crystals would react in time, or whether this interface could be grown. Other faces, endings or oxygen contents can give very different values."], "substrate": {"formula": "V2AlC", "space_group": "P6_3/mmc", "lattice_lengths_A": [2.88, 2.88, 13.097], "face": "(0001)", "cells_in_the_ending": 1, "outer_planes_before_relaxing": "V, C at 1.1 Å, V at 2.3 Å", "on_the_relaxed_bare_face": "each element's outermost atom lies at a depth of 0.0 Å for V, 1.0 Å for C and 4.4 Å for Al", "bare_work_function_eV": 4.91}, "film": {"formula": "Pd", "space_group": "Fm-3m", "lattice_lengths_A": [3.897, 3.897, 3.897], "face": "(111)", "cells_in_the_ending": 1, "outer_planes_before_relaxing": "Pd, Pd at 2.3 Å", "note": "The lattice lengths are the unstrained crystal's, and the bare levels the strained film's.", "bare_work_function_eV": 5.32}, "fit": "13 cells of Pd(111) on 12 of V₂AlC(0001), with [3-41] along [1-100], in 86.2 Å² and 174 atoms; the film is strained by +0.4% and +0.4% in the plane and −0.2% along its normal", "values": {"work_of_separation_J_per_m2": 5.41, "shortest_distance_across_A": 2.3, "contact_potential_eV": 0.41}, "standard_errors": {}, "definitions": {"work_of_separation_J_per_m2": "The energy to part the interface into two relaxed slabs, with the film still strained.", "shortest_distance_across_A": "The shortest distance between an atom of the substrate and one of the film.", "contact_potential_eV": "The film's work function less the substrate's, on the bare faces that join."}, "search": ["the learned potential PET-MAD, with D3's dispersion, relaxed 32 placings of 2 pairs of endings, and has a work of separation of 5.86 J/m² for this one", "V₂AlC ends, before relaxing and in one cell of its face, in V, C at 1.1 Å, V at 2.3 Å"], "other_endings": ["in the same DFT with V₂AlC ending in Al, V at 2.1 Å, which ranks 0.43 J/m² behind: contact potential +1.06 eV and work of separation 5.02 J/m², with a bare work function of 4.26 eV for V₂AlC and Pd–Al nearest across (its joined cell's furthest atom, of Al, moved 0.20 Å)"], "bonding": "shortest distance across 2.30 Å (Pd–V, the film's atom first); contacts within 1.17 times their covalent radii and 0.7 Å of both atoms' shortest: Pd–V 36.0 per nm² at 2.30–2.95 Å", "structure": {"cell_A": [[0.0, 9.976, 0.0], [-8.639, -4.988, 0.0], [0.0, 0.0, 38.4]], "symbols": "Al V C V Al V C V Al V C V Al V C V Al V C V Al V C V Al V C V Al V C V Al V C V Al V C V Al V C V Al V C V Al V C V Al V C V Al V C V Al V C V Al V C V Al V C V Al V C V Al V C V Al V C V Al V C V Al V C V Al V C V Pd Pd Pd Pd Pd Pd Pd Pd Pd Pd Pd Pd Pd Pd Pd Pd Pd Pd Pd Pd Pd Pd Pd Pd Pd Pd Pd Pd Pd Pd Pd Pd Pd Pd Pd Pd Pd Pd Pd Pd Pd Pd Pd Pd Pd Pd Pd Pd Pd Pd Pd Pd Pd Pd Pd Pd Pd Pd Pd Pd Pd Pd Pd Pd Pd Pd Pd Pd Pd Pd Pd Pd Pd Pd Pd Pd Pd Pd", "substrate_atoms": 96, "positions_from_the_learned_potential_A": [[-7.2, -0.83, 7.02], [-5.76, -1.66, 9.23], [-7.2, -2.49, 10.35], [-7.2, -0.83, 11.48], [-5.76, -1.66, 13.63], [-7.19, -0.84, 15.79], [-7.18, -2.53, 16.91], [-5.76, -1.66, 18.02], [-4.32, -0.83, 7.02], [-2.88, -1.66, 9.23], [-4.32, -2.49, 10.35], [-4.32, -0.83, 11.48], [-2.88, -1.66, 13.63], [-4.32, -0.81, 15.79], [-4.33, -2.5, 16.88], [-2.96, -1.66, 18.03], [-5.76, 1.67, 7.02], [-4.32, 0.83, 9.23], [-5.76, 0.0, 10.35], [-5.76, 1.67, 11.48], [-4.32, 0.83, 13.63], [-5.76, 1.67, 15.79], [-5.75, 0.01, 16.92], [-4.35, 0.9, 18.02], [-7.2, 4.16, 7.02], [-5.76, 3.33, 9.23], [-7.2, 2.5, 10.35], [-7.2, 4.16, 11.48], [-5.76, 3.33, 13.63], [-7.22, 4.15, 15.79], [-7.21, 2.49, 16.92], [-5.76, 3.32, 18.02], [-2.88, 1.67, 7.02], [-1.44, 0.83, 9.23], [-2.88, 0.0, 10.35], [-2.88, 1.67, 11.48], [-1.44, 0.83, 13.63], [-2.87, 1.67, 15.8], [-2.89, 0.02, 16.95], [-1.44, 0.83, 18.0], [-4.32, 4.16, 7.02], [-2.88, 3.33, 9.23], [-4.32, 2.5, 10.35], [-4.32, 4.16, 11.48], [-2.88, 3.33, 13.63], [-4.31, 4.15, 15.78], [-4.3, 2.53, 16.92], [-2.83, 3.39, 18.03], [-5.76, -3.32, 7.02], [-4.32, 5.82, 9.23], [-5.76, 4.99, 10.35], [-5.76, -3.32, 11.48], [-4.32, 5.82, 13.63], [-5.76, 6.64, 15.78], [-5.75, 4.98, 16.88], [-4.32, 5.82, 18.01], [-8.64, -3.32, 7.02], [-7.2, -4.15, 9.23], [-8.64, -4.98, 10.35], [-8.64, -3.32, 11.48], [-7.2, -4.16, 13.63], [-8.63, -3.34, 15.8], [-0.01, 9.95, 16.95], [-7.17, 5.75, 18.03], [-1.44, 4.16, 7.02], [-8.64, -1.66, 9.23], [-1.44, 2.5, 10.35], [-1.44, 4.16, 11.48], [0.0, 3.33, 13.63], [-1.42, 4.14, 15.79], [-1.42, 2.49, 16.95], [-8.57, -1.67, 18.02], [-2.88, 6.65, 7.02], [-1.44, 5.82, 9.23], [-2.88, 4.99, 10.35], [-2.88, 6.65, 11.48], [-1.44, 5.82, 13.63], [-2.88, 6.65, 15.78], [-2.87, 5.0, 16.89], [-1.43, 5.82, 18.02], [-8.64, 1.67, 7.02], [-7.2, 0.83, 9.23], [-8.64, 0.0, 10.35], [-8.64, 1.67, 11.48], [-7.2, 0.83, 13.63], [-0.01, 6.64, 15.79], [-8.63, -0.02, 16.92], [-7.2, 0.83, 18.02], [-1.44, -0.83, 7.02], [-8.64, 3.33, 9.23], [-1.44, 7.49, 10.35], [-1.44, -0.83, 11.48], [0.0, 8.31, 13.63], [-1.45, -0.84, 15.8], [-1.48, 7.48, 16.92], [-0.04, 8.25, 18.02], [-2.54, -0.31, 31.38], [-3.65, -1.46, 29.13], [-4.76, -2.61, 26.91], [-2.54, -0.32, 24.7], [-3.61, -1.5, 22.46], [-4.05, -0.09, 20.19], [-8.52, -4.53, 31.38], [-0.99, 9.28, 29.13], [-2.1, 8.13, 26.91], [-8.52, -4.52, 24.7], [-0.95, 9.28, 22.48], [-1.43, 0.84, 20.28], [-0.55, 7.75, 31.38], [-1.65, 6.6, 29.13], [-2.76, 5.45, 26.91], [-0.54, 7.74, 24.69], [-1.64, 6.57, 22.44], [-1.93, 8.12, 20.19], [-5.86, 6.21, 31.38], [-6.97, 5.06, 29.13], [-8.08, 3.91, 26.91], [-5.86, 6.23, 24.7], [-6.95, 5.11, 22.46], [-7.48, -3.23, 20.19], [-6.53, 3.53, 31.38], [-7.63, 2.38, 29.13], [-0.1, 6.21, 26.91], [-6.54, 3.53, 24.68], [-7.62, 2.38, 22.42], [-7.96, 4.02, 20.18], [-7.19, 0.84, 31.38], [-8.3, -0.31, 29.13], [-0.77, 3.53, 26.91], [-7.19, 0.84, 24.67], [-8.31, -0.3, 22.42], [-0.06, 6.24, 20.13], [-3.21, 6.98, 31.38], [-4.31, 5.83, 29.13], [-5.42, 4.68, 26.91], [-3.2, 6.97, 24.7], [-4.31, 5.83, 22.45], [-4.72, -2.64, 20.14], [-3.87, 4.29, 31.38], [-4.98, 3.14, 29.13], [-6.08, 1.99, 26.91], [-3.89, 4.29, 24.7], [-5.01, 3.15, 22.44], [-5.42, 4.71, 20.14], [-4.54, 1.61, 31.38], [-5.64, 0.46, 29.13], [-6.75, -0.69, 26.91], [-4.55, 1.61, 24.69], [-5.64, 0.44, 22.42], [-6.08, 1.93, 20.13], [-5.2, -1.08, 31.38], [-6.3, -2.23, 29.13], [-7.41, -3.38, 26.91], [-5.19, -1.07, 24.68], [-6.28, -2.2, 22.44], [-6.8, -0.68, 20.13], [-1.21, 5.06, 31.38], [-2.32, 3.91, 29.13], [-3.43, 2.76, 26.91], [-1.21, 5.05, 24.68], [-2.38, 3.9, 22.46], [-2.8, 5.42, 20.14], [-1.88, 2.38, 31.38], [-2.98, 1.22, 29.13], [-4.09, 0.08, 26.91], [-1.89, 2.38, 24.7], [-3.01, 1.19, 22.49], [-3.53, 2.62, 20.19], [-7.86, -1.85, 31.38], [-0.32, 1.99, 29.13], [-1.43, 0.84, 26.91], [-7.85, -1.83, 24.69], [-0.34, 2.03, 22.48], [-0.92, 3.57, 20.19]], "relaxed_positions_A": [[-7.2, -0.83, 7.02], [-5.76, -1.66, 9.23], [-7.2, -2.49, 10.35], [-7.2, -0.83, 11.48], [-5.76, -1.66, 13.63], [-7.19, -0.83, 15.79], [-7.18, -2.52, 16.92], [-5.76, -1.67, 18.02], [-4.32, -0.83, 7.02], [-2.88, -1.66, 9.23], [-4.32, -2.49, 10.35], [-4.32, -0.83, 11.48], [-2.88, -1.66, 13.63], [-4.33, -0.81, 15.79], [-4.33, -2.5, 16.88], [-2.94, -1.66, 18.02], [-5.76, 1.67, 7.02], [-4.32, 0.83, 9.23], [-5.76, 0.0, 10.35], [-5.76, 1.67, 11.48], [-4.32, 0.83, 13.63], [-5.77, 1.67, 15.79], [-5.75, 0.01, 16.93], [-4.34, 0.89, 18.03], [-7.2, 4.16, 7.02], [-5.76, 3.33, 9.23], [-7.2, 2.5, 10.35], [-7.2, 4.16, 11.48], [-5.76, 3.33, 13.63], [-7.22, 4.14, 15.79], [-7.21, 2.5, 16.94], [-5.75, 3.33, 18.02], [-2.88, 1.67, 7.02], [-1.44, 0.83, 9.23], [-2.88, 0.0, 10.35], [-2.88, 1.67, 11.48], [-1.44, 0.83, 13.63], [-2.88, 1.68, 15.8], [-2.89, 0.01, 16.94], [-1.44, 0.83, 18.0], [-4.32, 4.16, 7.02], [-2.88, 3.33, 9.23], [-4.32, 2.5, 10.35], [-4.32, 4.16, 11.48], [-2.88, 3.33, 13.63], [-4.32, 4.16, 15.78], [-4.31, 2.53, 16.92], [-2.84, 3.38, 18.02], [-5.76, -3.32, 7.02], [-4.32, 5.82, 9.23], [-5.76, 4.99, 10.35], [-5.76, -3.32, 11.48], [-4.32, 5.82, 13.63], [-5.76, 6.64, 15.78], [-5.75, 4.98, 16.89], [-4.32, 5.82, 18.01], [-8.64, -3.32, 7.02], [-7.2, -4.15, 9.23], [-8.64, -4.98, 10.35], [-8.64, -3.32, 11.48], [-7.2, -4.16, 13.63], [-8.63, -3.34, 15.8], [-0.01, 9.96, 16.94], [-7.18, 5.76, 18.03], [-1.44, 4.16, 7.02], [-8.64, -1.66, 9.23], [-1.44, 2.5, 10.35], [-1.44, 4.16, 11.48], [0.0, 3.33, 13.63], [-1.42, 4.15, 15.79], [-1.42, 2.5, 16.94], [-8.59, -1.67, 18.03], [-2.88, 6.65, 7.02], [-1.44, 5.82, 9.23], [-2.88, 4.99, 10.35], [-2.88, 6.65, 11.48], [-1.44, 5.82, 13.63], [-2.89, 6.66, 15.78], [-2.88, 5.0, 16.89], [-1.45, 5.82, 18.02], [-8.64, 1.67, 7.02], [-7.2, 0.83, 9.23], [-8.64, 0.0, 10.35], [-8.64, 1.67, 11.48], [-7.2, 0.83, 13.63], [-0.0, 6.64, 15.79], [-8.64, -0.01, 16.93], [-7.2, 0.83, 18.04], [-1.44, -0.83, 7.02], [-8.64, 3.33, 9.23], [-1.44, 7.49, 10.35], [-1.44, -0.83, 11.48], [0.0, 8.31, 13.63], [-1.46, -0.83, 15.8], [-1.48, 7.48, 16.91], [-0.04, 8.27, 18.03], [-2.59, -0.32, 31.41], [-3.69, -1.47, 29.16], [-4.8, -2.62, 26.94], [-2.55, -0.31, 24.72], [-3.61, -1.49, 22.48], [-4.05, -0.06, 20.2], [-8.57, -4.54, 31.41], [-1.03, 9.27, 29.16], [-2.14, 8.12, 26.94], [-8.53, -4.52, 24.72], [-0.95, 9.29, 22.49], [-1.42, 0.83, 20.3], [-0.59, 7.74, 31.41], [-1.7, 6.59, 29.16], [-2.81, 5.44, 26.94], [-0.56, 7.74, 24.7], [-1.65, 6.58, 22.46], [-1.96, 8.1, 20.2], [-5.91, 6.2, 31.41], [-7.02, 5.05, 29.16], [-8.12, 3.9, 26.94], [-5.87, 6.23, 24.72], [-6.95, 5.12, 22.48], [-7.44, -3.25, 20.21], [-6.58, 3.52, 31.41], [-7.68, 2.37, 29.16], [-0.15, 6.21, 26.94], [-6.56, 3.54, 24.71], [-7.62, 2.4, 22.43], [-7.98, 4.0, 20.19], [-7.24, 0.83, 31.41], [-8.34, -0.32, 29.16], [-0.81, 3.52, 26.94], [-7.21, 0.85, 24.68], [-8.32, -0.29, 22.43], [-0.07, 6.24, 20.13], [-3.25, 6.97, 31.41], [-4.36, 5.82, 29.16], [-5.47, 4.67, 26.94], [-3.21, 6.97, 24.73], [-4.31, 5.84, 22.47], [-4.7, -2.63, 20.15], [-3.92, 4.28, 31.41], [-5.02, 3.13, 29.16], [-6.13, 1.98, 26.94], [-3.9, 4.29, 24.73], [-5.0, 3.16, 22.46], [-5.42, 4.72, 20.15], [-4.58, 1.6, 31.41], [-5.69, 0.45, 29.16], [-6.8, -0.7, 26.94], [-4.56, 1.61, 24.71], [-5.64, 0.45, 22.43], [-6.08, 1.94, 20.13], [-5.25, -1.09, 31.41], [-6.35, -2.24, 29.16], [-7.46, -3.39, 26.94], [-5.2, -1.06, 24.71], [-6.28, -2.2, 22.46], [-6.79, -0.68, 20.14], [-1.26, 5.05, 31.41], [-2.36, 3.9, 29.16], [-3.47, 2.75, 26.94], [-1.23, 5.05, 24.71], [-2.37, 3.91, 22.48], [-2.8, 5.4, 20.15], [-1.92, 2.37, 31.41], [-3.03, 1.22, 29.16], [-4.14, 0.07, 26.94], [-1.9, 2.38, 24.72], [-3.0, 1.2, 22.49], [-3.52, 2.65, 20.2], [-7.9, -1.85, 31.41], [-0.37, 1.98, 29.16], [-1.48, 0.83, 26.94], [-7.86, -1.83, 24.7], [-0.33, 2.03, 22.49], [-0.89, 3.55, 20.2]], "largest_force_eV_per_A": 0.008}, "run_times": ["structure search with the learned potential PET-MAD and D3 (174 atoms): 156 s on 16 vCPUs (AMD EPYC).", "r²SCAN+rVV10 relaxation of a slab in our DFT code, 5 runs (78 to 174 atoms): 52 to 598 s each on 16 vCPUs (AMD EPYC, Intel Xeon).", "r²SCAN+rVV10 single point of a slab in our DFT code, 5 runs (78 to 174 atoms): 28 to 735 s each on 16 vCPUs (Intel Xeon)."]}